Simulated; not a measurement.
{"formula": "NiSe2O5", "space_group": "Pbcn", "property": "electric field gradients and quadrupole couplings", "method": {"name": "r²SCAN+U (U = 2.4 eV on Ni)", "program": "our DFT code", "known_error": "In our tests on 74 crystals, none a known magnet or with a U, 83 quadrupole couplings lay typically 10% from the measured ones, but small ones can be far off, and in four salts with nearly degenerate d orbitals Fe's Mössbauer splittings were mostly 1.6 to 3 times too large."}, "notes": ["The gradients are for atoms at rest. Vzz is the tensor's principal value of largest size. A coupling is the size of eQVzz/h, for the isotope's tabulated quadrupole moment Q (Stone, IAEA, INDC(NDS)-0833, 2021). A site's number counts its element's sites in the structure's order.", "The gradient at Ni is less sure than the known error says. In our repeats of gradients over 0.3 × 10²¹ V/m² that passed our other checks, our DFT code's and VASP's sizes differed by over a quarter at 17 of 48 sites of Ni and 12 of 44 of Ir, against 4% of all others.", "The gradients are those of the magnetic state, whose order, uneven filling of the orbitals or slight distortion can give a site a gradient or an asymmetry that the structure's symmetry forbids. Where it makes a site's atoms differ, the largest is given. An NQR line leaves out the hyperfine field of that order, which would split it.", "The remaining notes are on the crystal's structure and ground state.", "In our tests on oxides of divalent Mn or Ni, the gap in r²SCAN with a U was mostly too narrow, by up to 1.8 eV.", "r²SCAN+U can choose the wrong magnetic order, or give one to a crystal that really has none."], "values": {"sites": {"Ni": {"Vzz_1e21_V_per_m2": -1.51, "asymmetry": 0.19, "isotope": "61Ni", "quadrupole_coupling_size_MHz": 5.91, "highest_NQR_line_MHz": 2.97}, "Se": {"Vzz_1e21_V_per_m2": -36.7, "asymmetry": 0.49}, "O1": {"Vzz_1e21_V_per_m2": 14.8, "asymmetry": 0.8, "Vzz_axis": "at 29° to its shortest bond (to Se)", "isotope": "17O", "quadrupole_coupling_size_MHz": 9.16, "highest_NQR_line_MHz": 2.51}, "O2": {"Vzz_1e21_V_per_m2": 14.4, "asymmetry": 0.51, "Vzz_axis": "towards a neighbouring Se", "isotope": "17O", "quadrupole_coupling_size_MHz": 8.92, "highest_NQR_line_MHz": 2.56}, "O3": {"Vzz_1e21_V_per_m2": 13.7, "asymmetry": 0.18, "Vzz_axis": "towards a neighbouring Se", "isotope": "17O", "quadrupole_coupling_size_MHz": 8.48, "highest_NQR_line_MHz": 2.53}}}, "structure": {"cell": {"a": 6.803, "b": 10.342, "c": 5.979}, "sites": [["Ni", "4c", 0, 0.0632, 0.25], ["Se", "8d", 0.1327, 0.3454, 0.0263], ["O", "4c", 0, 0.4302, 0.25], ["O", "8d", 0.1555, 0.069, 0.5478], ["O", "8d", 0.1929, 0.2063, 0.1514]], "relaxed_in": "r²SCAN+U (U = 2.4 eV on Ni)", "starting_structure": "a calculated one from the Open Quantum Materials Database"}, "ground_state": {"method": "r²SCAN+U", "program": "our DFT code", "energy_above_hull_meV_per_atom": 0, "magnetic_order": "antiferromagnetic"}, "notes_on_the_results": {"notes": ["By Löwdin's projections, O1's p orbital along the axis of Vzz holds 1.36 electrons, and the two across it 1.78 each on average; O2's p orbital along the axis of Vzz holds 1.42 electrons, and the two across it 1.81 each on average; O3's p orbital along the axis of Vzz holds 1.42 electrons, and the two across it 1.79 each on average. These counts move charge from anions to cations, so they compare only between sites with like neighbours, and to about 0.03 electron. In our tests such counts followed large changes of a gradient, but not always those of about 10%."]}, "run_times": {"this_property": ["Our DFT code, r²SCAN+U single point with electric field gradients (32 atoms, 90 k-points, spin-polarised): 2.7 min on 16 vCPUs (Intel Xeon).", "Our DFT code, r²SCAN+U single point (32 atoms, 90 k-points, spin-polarised): 3.2 min on 16 vCPUs (Intel Xeon).", "Together these used 94 vCPU-minutes."]}}